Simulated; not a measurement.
{"formula": "CaGe2", "space_group": "R-3m", "property": "Bader charges", "method": {"name": "r²SCAN, with Bader's analysis of the density", "program": "our DFT code", "known_error": "In our tests on over 100 crystals, our DFT code's and VASP's mean charges of an element differed by 0.01 e in the median, and by about 0.3 e at most, in perchlorates, where our DFT code's match a calculation with all the electrons."}, "notes": ["A Bader charge is not an oxidation state: in a salt it's usually smaller, and in an alloy it also counts how the atoms share the space.", "Our own script averages the atoms' charges, and gives any maximum of the density on a bond between two like atoms of a non-metal or metalloid to those atoms.", "Electrons between the atoms, as in an electride, count as an atom's unless the density has a maximum there."], "structure": {"cell": {"a": 3.974, "c": 15.719}, "sites": [["Ca", "3a", 0, 0, 0], ["Ge", "6c", 0, 0, 0.2015]], "relaxed_in": "r²SCAN", "starting_structure": "a calculated one from the Materials Project"}, "values": {"mean_charges_e": {"Ca": 1.38, "Ge": -0.69}, "mean_basin_volumes_Å3": {"Ca": 14.9, "Ge": 28.4}}, "ground_state": {"method": "r²SCAN", "program": "our DFT code", "energy_above_hull_meV_per_atom": 0, "magnetic_order": "none"}, "run_times": {"this_property": ["Our DFT code, r²SCAN single point with Bader charges (3 atoms, 4,000 k-points): 10 s on 4 vCPUs (AMD EPYC)."]}}